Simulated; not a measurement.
{"formula": "Pd8Au", "space_group": "I4/mmm", "property": "plasma frequency and Fermi velocity", "method": {"name": "r²SCAN", "program": "The DFT code and BoltzTraP2 26.3.1", "known_error": "In our tests on 28 metals, its plasma frequencies missed the measured ones by 13% in the median and were mostly too high, most of all in the magnets Fe and FeSn, at 1.7 and 2.6 times the measured."}, "notes": ["BoltzTraP2 interpolated the bands from 14322 irreducible k-points. The sums over the Fermi surface are at 300 K, without spin–orbit coupling. The plasma frequency is Drude's, unscreened. All electrons are taken to have one mean free path λ, which isn't calculated. Correlations that make electrons heavier are left out.", "These are the figures of the magnetic order that is given, and can change much with that order."], "caution": "The crystal's structure or ground state is in some doubt; see the notes after the results.", "values": {"plasma_frequency_eV": 5.9, "rms_fermi_velocity_1e5_m_per_s": 3.55, "resistivity_times_mean_free_path_1e-16_ohm_m2": 6.92, "lowest_plasma_frequency_eV": 5.9, "highest_plasma_frequency_eV": 5.91, "resistivity_times_mean_free_path_along_best_axis_1e-16_ohm_m2": 6.8, "resistivity_times_mean_free_path_along_worst_axis_1e-16_ohm_m2": 6.98, "spin_polarisation_of_current_percent": 8}, "structure": {"cell": {"a": 8.348, "c": 3.935}, "sites": [["Pd", "8h", 0.3318, 0.3318, 0], ["Pd", "8i", 0.3349, 0, 0], ["Au", "2a", 0, 0, 0]], "relaxed_in": "r²SCAN", "starting_structure": "a calculated one from the Alexandria database"}, "ground_state": {"method": "r²SCAN", "program": "dft", "energy_above_hull_meV_per_atom": 7, "magnetic_order": "ferromagnetic"}, "notes_on_the_results": {"notes": ["The plasma frequency is 5.90 eV in the ab plane and 5.91 along c, with a root mean square of 5.90.", "The resistivity times λ is 6.98 × 10⁻¹⁶ Ω m² in the ab plane and 6.80 along c, with a harmonic mean of 6.92.", "The mean plasma frequency is 4.33 eV for the majority spin and 4.01 eV for the minority spin, which add in squares. In these sums the two spins have 0.32 and 1.30 states per eV and atom, with root-mean-square velocities of 5.85 and 2.69 × 10⁵ m/s. With one relaxation time, the current's spin polarisation is 8%, in favour of the majority spin.", "The remaining notes are on the crystal's structure and ground state.", "DFT often gives a metal weak moments that the real one lacks, so this one's may not be real."]}, "run_times": {"this_property": ["r²SCAN single point with band energies, 69 runs (9 atoms, 648 k-points, spin-polarised): from 16 s (bands at 413 k-points) to 37 s (bands at 320 k-points) on 16 vCPUs, summing to 28 min.", "BoltzTraP2, band interpolation and Boltzmann transport, 5 runs (9 atoms, 23 bands): from 39 s (78 irreducible k-points) to 1.8 min (2,418 irreducible k-points) on 4 vCPUs (AMD EPYC), summing to 4.8 min.", "BoltzTraP2, band interpolation and Boltzmann transport, 2 runs (9 atoms, 23 bands): 4.3 min (7,017 irreducible k-points) and 18 min (14,322 irreducible k-points) on 32 vCPUs.", "Together these used 20 vCPU-hours."]}}